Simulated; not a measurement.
{"step": "cyclo[C(CHCH)CHCHCHCHCH]* → cyclo[C(CHC)CHCHCHCHCH]* + H*", "face": "Mo(111)", "about": "Part of a network of reactions for the thermal atomic layer deposition of Mo on itself. The slab was cut from the crystal at rev-vdW-DF2's lattice (a = 3.149 Å), and is 9.7 Å thick, with its lowest 50% of atoms held. In rev-vdW-DF2 its surface energy is 8% above that of the lowest face that was tried, (110). In rev-vdW-DF2's tests of this slab with Cl, CO and an adatom, a finer k-mesh than the energies' moved an energy of adsorption by up to 0.03 eV (1.5%), a wider cell (where the site was the same) by 0.010 eV (0.6%), and more held layers by 0.06 eV (3.7%), where the percentages are of those energies' mean size.", "method": "Plane-wave PAW DFT in our DFT code. rev-vdW-DF2 made the structures and vibrations, from starts that learned potentials proposed, and r²SCAN+rVV10, optB88-vdW and RPBE are single points on those structures. optB88-vdW is close kin to rev-vdW-DF2, so their agreement shows little, and RPBE has no dispersion, so it binds large fragments too weakly. A star marks what is adsorbed. Each fragment is alone in its cell on a clean face, where a film that grows is crowded and rough. Energies are electronic, with no zero-point energy unless they say so. The slab is Mo84, with its lowest 42 atoms held, in a cell of 1.20 nm² by 25 Å, with a dipole correction. Its k-mesh is 2×2 shifted for structures and 3×3 shifted for energies, which are extrapolated from a Gaussian smearing of 0.2 eV. Each energy had a search for lower electronic states. rev-vdW-DF2's also tested for a magnet, and the other methods have spin only where it found one. Wavenumbers are with the slab held still, so by the reduced mass the stretch of a bond to one of its atoms is too low, by up to about half where that atom is much the lighter. Reactants and products are each at their lowest found, and apart, from runs that aren't among those timed here. Atoms count as bonded within 1.22 times the sum of their covalent radii plus 0.1 Å, and hollows of different stacking aren't told apart.", "search": "The learned potential PET-MAD began 18 scans and 40 guesses with the bonds half made, and refined the lowest, which it also tried at 24 other places. Another learned potential climbed from 32 copies of the lowest tops. DFT tried 3 of the lowest paths, and a lower one may exist. Moves between sites and conformers are taken to be faster than the step. One calculator jumped between all these structures, which is the likely cause of any warning on its trajectory's energy.", "known_errors": ["Against 15 barriers of small molecules on Ru, Rh, Ir and NiAl, derived from measurements (three are those of functionals that match molecular beams, one of them RPBE), the mean absolute error was 0.41 eV (46% of the mean size) in rev-vdW-DF2, 0.50 (55%) in r²SCAN+rVV10, 0.35 (39%) in optB88-vdW and 0.16 (18%) in RPBE. On average rev-vdW-DF2 put the 7 from the gas 0.56 eV (77%) too low, the 5 splittings on the surface 0.29 eV (31%) too low and the 3 recombinations 0.28 eV (22%) too high. In rev-vdW-DF2, 29 differences between them of over 0.2 eV (0.87 on average) were 58% off, and 86% had the right sign. So rev-vdW-DF2 missed our pass mark (0.2 eV and 25%, with differences under 50% off and 85% right in sign). RPBE met it. Trends between faces are barely tested. No measured case had a halogen, a precursor or a large ligand, or was on Mo or a silicide.", "A random 162 steps were searched again on PET-MAD alone, about three times as hard and from another seed. In rev-vdW-DF2 its top was over 0.1 eV lower (about 14% of a typical barrier) in 24, and that much higher in 11. Only 10 of the lower ones were converged saddles that lead to the products, and those were at most 0.5 eV lower.", "As a test of the program alone, VASP made r²SCAN+rVV10 single points on the same structures for 1099 steps of smaller fragments without spin. Its barriers differed from our DFT code's by a mean 0.004 eV (0.6% of their mean size), and by at most 0.03."], "outcome": "The top is a saddle that was converged on DFT's forces, with a negative curvature along its mode. DFT relaxations from its two sides gave the structures before and after it. Those could stop at 0.05 eV/Å, so either may be a shelf and no true minimum.", "top_above_the_reactants_eV": {"rev-vdW-DF2": 0.4, "r²SCAN+rVV10": 0.5, "optB88-vdW": 0.43, "RPBE": 0.37, "range": "0.13 eV, 31% of their mean size (0.10 eV without RPBE)"}, "reaction_energy_eV": {"rev-vdW-DF2": -0.57, "r²SCAN+rVV10": -0.56, "optB88-vdW": -0.59, "RPBE": -0.66, "range": "0.10 eV, 17% of their mean size (0.03 eV without RPBE)", "signs": "agree"}, "rates": {"about": "By transition-state theory, at kT/h over the highest in free energy of the top and the two sides, with no tunnelling, diffusion or count of equivalent paths. Where two fragments meet, a constant is per site, and is to be multiplied by both coverages. The adsorbate's atoms vibrate harmonically on a rigid slab, with imaginary modes and those under 50 cm⁻¹ raised to that, which understates the entropy of what is loosely bound.", "°C": [200, 300, 400], "forward": {"rev-vdW-DF2_zero_point_change_to_the_top_eV": -0.04, "rev-vdW-DF2_prefactor_over_the_top_at_300_°C_per_s": "9.7e+12", "log10_rate_constant_per_s": {"rev-vdW-DF2": [9.1, 9.8, 10.3], "r²SCAN+rVV10": [8.1, 8.9, 9.6], "optB88-vdW": [8.8, 9.6, 10.1], "RPBE": [9.4, 10.1, 10.5], "range": [1.3, 1.2, 0.9], "range_without_RPBE": [1.0, 0.9, 0.7]}}, "backward": {"rev-vdW-DF2_zero_point_change_to_the_top_eV": -0.02, "rev-vdW-DF2_prefactor_over_the_top_at_300_°C_per_s": "5.2e+12", "log10_rate_constant_per_s": {"rev-vdW-DF2": [2.6, 4.4, 5.6], "r²SCAN+rVV10": [1.7, 3.6, 5.0], "optB88-vdW": [2.1, 4.0, 5.3], "RPBE": [2.0, 3.9, 5.3], "range": [0.9, 0.8, 0.6], "range_without_RPBE": [0.9, 0.8, 0.6]}}}, "in_rev-vdW-DF2": {"apart": {"cyclo[C(CHCH)CHCHCHCHCH]*": "C to 2 Mo (×5); C to 1 Mo (×3); H to 1 Mo", "cyclo[C(CHC)CHCHCHCHCH]*": "C to 4 Mo; C to 1 Mo (×7)", "H*": "H to 2 Mo"}, "along_the_path": {"before": {"eV_against_the_top_on_the_structures_mesh": -0.13, "parting_C1–H2_Å": 1.19, "bonded": "C to 4 Mo; H to 1 Mo; C to 1 Mo (×7)"}, "top": {"eV_against_the_top_on_the_structures_mesh": 0.0, "parting_C1–H2_Å": 1.51, "bonded": "C to 4 Mo; H to 2 Mo; C to 1 Mo (×7)"}, "after": {"eV_against_the_top_on_the_structures_mesh": -0.82, "parting_C1–H2_Å": 3.01, "bonded": "C to 4 Mo; H to 3 Mo; C to 1 Mo (×7)"}}, "at_the_top": {"bonds_to_the_slab_Å": {"C1–Mo(s)": [2.17, 2.17, 2.18, 2.31], "H2–Mo(s)": [1.88, 2.04], "C3–Mo(s)": [2.26], "C5–Mo(s)": [2.34], "C6–Mo(s)": [2.35], "C8–Mo(s)": [2.38], "C10–Mo(s)": [2.39], "C12–Mo(s)": [2.38], "C14–Mo(s)": [2.35]}, "own_bonds_Å": {"C1–C3": 1.46, "C3–C5": 1.5, "C5–C6": 1.43, "C6–C8": 1.42, "C8–C10": 1.41, "C10–C12": 1.42, "C5–C14": 1.43, "C12–C14": 1.42}, "bader_charge_e": -1.66, "bader_charges_e": {"C1": -0.8, "C3": -0.2, "C5": -0.07, "C6": -0.14, "C8": -0.1, "C10": -0.11, "C12": -0.1, "C14": -0.15}, "work_function_eV": {"clean": 4.27, "with_it": 3.84}, "d_band_centre_of_the_bonded_atoms_when_clean_eV": -0.15, "largest_move_of_a_slab_atom_Å": 0.26, "wavenumbers_cm-1": "844i 89 156 172 233 274 295 365 393 400 438 476 527 568 592 636 740 749 759 788 800 825 851 884 968 984 1018 1101 1113 1118 1153 1243 1256 1352 1366 1378 1415 1451 1469 2906 3004 3016 3066 3070 3080", "structure_Å": "C1 0.00 0.00 0.51; H2 -1.37 -0.44 0.99; C3 0.67 0.57 1.67; H4 0.06 0.77 2.57; C5 2.02 0.00 1.96; C6 2.18 -1.42 2.08; H7 1.29 -2.05 2.09; C8 3.46 -2.01 2.24; H9 3.55 -3.09 2.29; C10 4.61 -1.19 2.29; H11 5.60 -1.64 2.41; C12 4.47 0.22 2.22; H13 5.36 0.86 2.26; C14 3.19 0.81 2.07; H15 3.08 1.90 2.05; Mo(s) 0.95 -0.22 -1.43; Mo(s) -1.79 0.30 -0.69; Mo(s) 0.19 2.13 0.11; Mo(s) -0.75 -2.13 0.02; Mo(s) 3.47 -0.68 0.26"}}, "run_times": ["a search for a fragment's poses with the learned potential PET-MAD (99 atoms): 539 s on 16 vCPUs (AMD EPYC).", "a search for a step's saddles with the learned potential PET-MAD (99 atoms): 751 s on 16 vCPUs (Intel Xeon).", "rev-vdW-DF2 search for a saddle and its ends in our DFT code, with the learned potential PET-MAD choosing the steps, 2 runs (99 atoms): 1,027 to 1,422 s each on 16 vCPUs (AMD EPYC, Intel Xeon).", "rev-vdW-DF2 relaxation of a slab in our DFT code (84 atoms): 71 s on 16 vCPUs (Intel Xeon).", "rev-vdW-DF2 single point on a slab in our DFT code, with a search for lower electronic states, 3 runs (84 to 99 atoms): 55 to 1,016 s each on 16 vCPUs (AMD EPYC, Intel Xeon).", "r²SCAN+rVV10 single point on a slab in our DFT code, with a search for lower electronic states, 2 runs (84 to 99 atoms): 183 to 422 s each on 16 vCPUs (AMD EPYC, Intel Xeon).", "optB88-vdW single point on a slab in our DFT code, with a search for lower electronic states, 2 runs (84 to 99 atoms): 81 to 98 s each on 16 vCPUs (AMD EPYC, Intel Xeon).", "RPBE single point on a slab in our DFT code, with a search for lower electronic states, 2 runs (84 to 99 atoms): 88 to 168 s each on 16 vCPUs (Intel Xeon).", "searches for saddles and their ends with a learned potential, and not DFT (99 atoms): 20 s on one shared H100.", "rev-vdW-DF2 force constants of an adsorbate by finite differences in our DFT code, 3 runs (99 atoms): 610 to 746 s each on 16 vCPUs (AMD EPYC)."]}